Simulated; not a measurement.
{"material": "Pm-3m NiAl(110) on I4/m Hf₅Te₄(110)", "family": "joints between two conductors", "design": {"substrate": "Hf5Te4", "film": "NiAl", "fit": 1}, "method": "One abrupt interface between two stoichiometric slabs in vacuum, at 0 K, with the film strained to the substrate. Each crystal was relaxed beforehand in r²SCAN+rVV10 in VASP. The learned potential PET-MAD ranked its faces and endings, and with D3 chose the arrangement, and but for a ferromagnet set the film's thinning and inner displacements and each slab's far face, which DFT holds as they are. r²SCAN+rVV10 in our DFT code (PAW, 480 eV, dipole correction) relaxed up to 6 Å on each side of the interface, and the same atoms of each slab alone, for up to three pairs of endings. The values are those of the pair with the highest work of separation less what its two cuts cost in the potential.", "check_against_measurements": {"summary": "The works were compared with published values for 30 pairs. The 6 pairs of solid elements, whose values rest on estimated surface energies, were 0.27 J/m² off (root mean square), but the 24 of a metal on a carbide, nitride or boride, mostly measured as liquid drops and then raised by 28% (the median by which the solid metals' calculated surface energies exceed their liquids' measured surface tensions), were 1.3 J/m² too high on average, and their differences hardly beat predicting none (1.15 against 1.26 J/m²). The work functions of 41 faces, nearly all of elements, were 0.31 eV off, and 0.11 eV too low on average. Works between other compounds, and the distance, are unchecked. About a fifth of the library was added after this comparison: most of its magnets, ordered alloys and semimetals, every crystal of over 24 atoms, and those with Pr, Nd or a noble gas.", "properties": {"work of separation": {"bar": "missed, with an error in a change of 1.18 J/m², against a bar of 0.45 and 1.44 for predicting no change", "least_change_taken_as_resolved": "1.45 J/m²"}, "contact potential": {"bar": "missed, with an error in a change of 0.41 eV, against a bar of 0.30 and 0.82 for predicting no change", "least_change_taken_as_resolved": "0.45 eV"}}}, "warnings": ["Nothing tests whether the two crystals would react, or whether this interface could be grown. Other faces, endings or oxygen contents can give very different values."], "substrate": {"formula": "Hf5Te4", "space_group": "I4/m", "lattice_lengths_A": [10.664, 10.664, 3.773], "face": "(110)", "cells_in_the_ending": 1, "outer_planes_before_relaxing": "HfTe, Te at 0.8 Å, Hf at 2.1 Å, Hf at 2.5 Å", "bare_work_function_eV": 3.5}, "film": {"formula": "NiAl", "space_group": "Pm-3m", "lattice_lengths_A": [2.857, 2.857, 2.857], "face": "(110)", "cells_in_the_ending": 1, "outer_planes_before_relaxing": "NiAl, NiAl at 2.0 Å", "bare_work_function_eV": 4.89}, "fit": "10 cells of NiAl(110) on 4 of Hf₅Te₄(110), with [1-10] along [1-1-1], in 113.8 Å² and 192 atoms; the film is strained by +2.6% and −3.9% in the plane and −0.6% along its normal", "values": {"work_of_separation_J_per_m2": 1.38, "shortest_distance_across_A": 2.67, "contact_potential_eV": 1.39}, "standard_errors": {}, "definitions": {"work_of_separation_J_per_m2": "The energy to part the interface into two relaxed slabs, with the film still strained.", "shortest_distance_across_A": "The shortest distance between an atom of the substrate and one of the film.", "contact_potential_eV": "The film's work function less the substrate's, on the bare faces that join."}, "search": ["the learned potential PET-MAD, with D3's dispersion, relaxed 32 placings, and has a work of separation of 1.49 J/m² for this one", "Hf₅Te₄ ends, before relaxing and in one cell of its face, in HfTe, Te at 0.8 Å, Hf at 2.1 Å, Hf at 2.5 Å", "NiAl ends, before relaxing and in one cell of its face, in NiAl, NiAl at 2.0 Å"], "other_endings": [], "bonding": "shortest distance across 2.67 Å (Ni–Te, the film's atom first); contacts within 1.17 times their covalent radii and 0.7 Å of both atoms' shortest: Ni–Te 1.8 per nm² at 2.67–2.71 Å, Ni–Hf 6.2 per nm² at 2.68–3.40 Å, Al–Te 1.8 per nm² at 2.78–2.86 Å, Al–Hf 7.0 per nm² at 2.81–3.33 Å", "structure": {"cell_A": [[-1.887, 7.541, 0.0], [-15.094, 0.0, 0.0], [0.0, 0.0, 38.4]], "symbols": "Te Hf Te Hf Hf Hf Te Hf Te Te Hf Te Hf Hf Hf Te Hf Te Te Hf Te Hf Hf Hf Te Hf Te Te Hf Te Hf Hf Hf Te Hf Te Te Hf Te Hf Hf Hf Te Hf Te Te Hf Te Hf Hf Hf Te Hf Te Te Hf Te Hf Hf Hf Te Hf Te Te Hf Te Hf Hf Hf Te Hf Te Ni Al Ni Al Ni Al Ni Al Ni Al Ni Al Ni Al Ni Al Ni Al Ni Al Ni Al Ni Al Ni Al Ni Al Ni Al Ni Al Ni Al Ni Al Ni Al Ni Al Ni Al Ni Al Ni Al Ni Al Ni Al Ni Al Ni Al Ni Al Ni Al Ni Al Ni Al Ni Al Ni Al Ni Al Ni Al Ni Al Ni Al Ni Al Ni Al Ni Al Ni Al Ni Al Ni Al Ni Al Ni Al Ni Al Ni Al Ni Al Ni Al Ni Al Ni Al Ni Al Ni Al Ni Al Ni Al Ni Al Ni Al Ni Al Ni Al Ni Al", "substrate_atoms": 72, "positions_from_the_learned_potential_A": [[-9.43, 5.84, 6.61], [-9.44, 0.43, 7.03], [-7.55, 2.56, 7.33], [-7.55, 5.09, 8.71], [-13.21, 7.53, 9.22], [-9.43, 2.43, 9.58], [-9.43, 5.0, 10.93], [-7.55, 7.1, 11.6], [-7.55, 1.76, 11.71], [-7.55, 5.78, 14.17], [-7.55, 0.44, 14.28], [-9.43, 2.55, 14.9], [-9.46, 5.13, 16.3], [-9.45, 0.01, 16.7], [-7.51, 2.44, 17.07], [-7.56, 4.96, 18.48], [-9.31, 7.12, 19.26], [-9.44, 1.77, 19.07], [-5.66, 5.84, 6.61], [-5.66, 0.43, 7.03], [-3.77, 2.56, 7.33], [-3.77, 5.09, 8.71], [-9.44, 7.53, 9.22], [-5.66, 2.43, 9.58], [-5.66, 5.0, 10.93], [-3.77, 7.1, 11.6], [-3.77, 1.76, 11.71], [-3.77, 5.78, 14.17], [-3.77, 0.44, 14.28], [-5.64, 2.54, 14.89], [-5.64, 5.12, 16.28], [-7.53, 7.54, 16.73], [-3.73, 2.44, 17.08], [-3.76, 5.0, 18.5], [-5.72, 7.06, 19.26], [-5.59, 1.84, 19.18], [-1.89, 5.84, 6.61], [-1.89, 0.43, 7.03], [-15.09, 2.56, 7.33], [-15.09, 5.09, 8.71], [-5.66, 7.53, 9.22], [-1.89, 2.43, 9.58], [-1.89, 5.0, 10.93], [-15.09, 7.1, 11.6], [-15.09, 1.76, 11.71], [-15.09, 5.78, 14.17], [-15.09, 0.44, 14.28], [-1.89, 2.54, 14.86], [-1.9, 5.11, 16.27], [-3.77, 7.52, 16.71], [-15.14, 2.45, 17.05], [-15.08, 4.99, 18.44], [-1.79, 7.04, 19.29], [-1.86, 1.76, 19.19], [-13.21, 5.84, 6.61], [-13.21, 0.43, 7.03], [-11.32, 2.56, 7.33], [-11.32, 5.09, 8.71], [-1.89, 7.53, 9.22], [-13.21, 2.43, 9.58], [-13.21, 5.0, 10.93], [-11.32, 7.1, 11.6], [-11.32, 1.76, 11.71], [-11.32, 5.78, 14.17], [-11.32, 0.44, 14.28], [-13.21, 2.55, 14.89], [-13.18, 5.14, 16.28], [-13.22, 0.01, 16.72], [-11.34, 2.51, 17.07], [-11.34, 5.08, 18.57], [-13.34, 7.19, 19.29], [-13.28, 1.92, 19.13], [-1.27, 0.63, 31.62], [-4.11, 5.91, 31.79], [-2.69, 6.28, 29.66], [-2.69, 0.25, 29.72], [-1.27, 0.63, 27.7], [-4.11, 5.9, 27.7], [-2.69, 6.28, 25.71], [-2.7, 0.25, 25.71], [-1.29, 0.63, 23.73], [-4.11, 5.91, 23.7], [-2.64, 6.31, 21.72], [-2.66, 0.24, 21.75], [-2.22, 4.4, 31.62], [-3.16, 2.14, 31.79], [-1.75, 2.51, 29.66], [-3.63, 4.02, 29.72], [-2.22, 4.4, 27.7], [-3.16, 2.13, 27.7], [-1.75, 2.51, 25.69], [-3.63, 4.02, 25.69], [-2.21, 4.41, 23.68], [-3.16, 2.15, 23.66], [-1.73, 2.56, 21.71], [-3.63, 4.07, 21.63], [-5.05, 3.64, 31.62], [-5.99, 1.38, 31.79], [-4.58, 1.76, 29.66], [-6.46, 3.26, 29.72], [-5.05, 3.64, 27.7], [-5.99, 1.38, 27.7], [-4.57, 1.77, 25.68], [-6.45, 3.27, 25.69], [-5.05, 3.65, 23.68], [-5.98, 1.39, 23.67], [-4.56, 1.77, 21.68], [-6.49, 3.31, 21.68], [-5.99, 7.41, 31.62], [-6.94, 5.15, 31.79], [-5.52, 5.53, 29.66], [-7.41, 7.04, 29.72], [-5.99, 7.41, 27.7], [-6.94, 5.15, 27.7], [-5.52, 5.53, 25.71], [-7.4, 7.04, 25.72], [-6.01, 7.42, 23.73], [-6.95, 5.16, 23.68], [-5.52, 5.55, 21.72], [-7.45, 7.02, 21.66], [-7.88, 2.89, 31.62], [-8.82, 0.63, 31.79], [-7.41, 1.0, 29.66], [-9.29, 2.51, 29.72], [-7.88, 2.89, 27.7], [-8.82, 0.63, 27.7], [-7.4, 1.0, 25.71], [-9.29, 2.51, 25.71], [-7.87, 2.88, 23.72], [-8.84, 0.61, 23.72], [-7.46, 0.99, 21.8], [-9.3, 2.54, 21.73], [-8.82, 6.66, 31.62], [-9.77, 4.4, 31.79], [-8.35, 4.77, 29.66], [-10.24, 6.28, 29.72], [-8.82, 6.66, 27.7], [-9.77, 4.4, 27.7], [-8.34, 4.77, 25.7], [-10.23, 6.28, 25.72], [-8.8, 6.67, 23.77], [-9.75, 4.4, 23.72], [-8.4, 4.77, 21.72], [-10.27, 6.26, 21.77], [-10.71, 2.14, 31.62], [-13.54, 7.41, 31.79], [-10.24, 0.25, 29.66], [-12.12, 1.76, 29.72], [-10.71, 2.13, 27.7], [-13.54, 7.41, 27.7], [-10.24, 0.24, 25.71], [-12.12, 1.75, 25.72], [-10.69, 2.11, 23.75], [-13.54, 7.39, 23.7], [-10.28, 0.2, 21.7], [-12.08, 1.75, 21.73], [-11.65, 5.91, 31.62], [-12.6, 3.64, 31.79], [-11.18, 4.02, 29.66], [-13.07, 5.53, 29.72], [-11.65, 5.9, 27.7], [-12.6, 3.64, 27.7], [-11.18, 4.02, 25.71], [-13.08, 5.52, 25.71], [-11.66, 5.89, 23.76], [-12.6, 3.63, 23.73], [-11.18, 4.0, 21.85], [-13.08, 5.48, 21.69], [-13.54, 1.38, 31.62], [-16.37, 6.66, 31.79], [-14.95, 7.04, 29.66], [-14.95, 1.0, 29.72], [-13.54, 1.38, 27.7], [-16.37, 6.66, 27.7], [-14.96, 7.04, 25.71], [-14.96, 1.0, 25.71], [-13.52, 1.37, 23.73], [-16.36, 6.65, 23.7], [-14.93, 7.02, 21.65], [-14.93, 1.01, 21.78], [-14.48, 5.15, 31.62], [-15.43, 2.89, 31.79], [-14.01, 3.26, 29.66], [-15.9, 4.77, 29.72], [-14.48, 5.15, 27.7], [-15.43, 2.89, 27.7], [-14.02, 3.26, 25.7], [-15.91, 4.77, 25.7], [-14.5, 5.15, 23.72], [-15.43, 2.9, 23.69], [-13.98, 3.25, 21.79], [-15.87, 4.79, 21.56]], "relaxed_positions_A": [[-9.43, 5.84, 6.61], [-9.44, 0.43, 7.03], [-7.55, 2.56, 7.33], [-7.55, 5.09, 8.71], [-13.21, 7.53, 9.22], [-9.43, 2.43, 9.58], [-9.43, 5.0, 10.93], [-7.55, 7.1, 11.6], [-7.55, 1.76, 11.71], [-7.55, 5.78, 14.17], [-7.55, 0.44, 14.28], [-9.44, 2.54, 14.93], [-9.47, 5.12, 16.28], [-9.45, -0.01, 16.7], [-7.52, 2.41, 17.09], [-7.57, 4.93, 18.43], [-9.24, 7.07, 19.29], [-9.45, 1.68, 19.12], [-5.66, 5.84, 6.61], [-5.66, 0.43, 7.03], [-3.77, 2.56, 7.33], [-3.77, 5.09, 8.71], [-9.44, 7.53, 9.22], [-5.66, 2.43, 9.58], [-5.66, 5.0, 10.93], [-3.77, 7.1, 11.6], [-3.77, 1.76, 11.71], [-3.77, 5.78, 14.17], [-3.77, 0.44, 14.28], [-5.65, 2.54, 14.92], [-5.64, 5.11, 16.27], [-7.53, 7.53, 16.72], [-3.73, 2.44, 17.09], [-3.76, 5.02, 18.45], [-5.79, 7.01, 19.3], [-5.59, 1.85, 19.21], [-1.89, 5.84, 6.61], [-1.89, 0.43, 7.03], [-15.09, 2.56, 7.33], [-15.09, 5.09, 8.71], [-5.66, 7.53, 9.22], [-1.89, 2.43, 9.58], [-1.89, 5.0, 10.93], [-15.09, 7.1, 11.6], [-15.09, 1.76, 11.71], [-15.09, 5.78, 14.17], [-15.09, 0.44, 14.28], [-1.9, 2.54, 14.87], [-1.9, 5.09, 16.25], [-3.77, 7.52, 16.71], [-15.14, 2.44, 17.04], [-15.1, 4.96, 18.41], [-1.77, 6.99, 19.34], [-1.88, 1.71, 19.21], [-13.21, 5.84, 6.61], [-13.21, 0.43, 7.03], [-11.32, 2.56, 7.33], [-11.32, 5.09, 8.71], [-1.89, 7.53, 9.22], [-13.21, 2.43, 9.58], [-13.21, 5.0, 10.93], [-11.32, 7.1, 11.6], [-11.32, 1.76, 11.71], [-11.32, 5.78, 14.17], [-11.32, 0.44, 14.28], [-13.2, 2.55, 14.92], [-13.2, 5.13, 16.27], [-13.24, 0.0, 16.73], [-11.35, 2.48, 17.12], [-11.35, 5.08, 18.52], [-13.41, 7.13, 19.29], [-13.32, 1.88, 19.17], [-1.26, 0.64, 31.69], [-4.09, 5.92, 31.87], [-2.68, 6.29, 29.74], [-2.68, 0.26, 29.79], [-1.26, 0.64, 27.78], [-4.09, 5.91, 27.78], [-2.68, 6.3, 25.76], [-2.68, 0.26, 25.76], [-1.28, 0.64, 23.76], [-4.1, 5.91, 23.75], [-2.62, 6.32, 21.79], [-2.64, 0.25, 21.77], [-2.2, 4.41, 31.69], [-3.15, 2.15, 31.87], [-1.73, 2.52, 29.74], [-3.62, 4.03, 29.79], [-2.2, 4.41, 27.78], [-3.15, 2.14, 27.78], [-1.74, 2.52, 25.74], [-3.62, 4.03, 25.75], [-2.2, 4.43, 23.73], [-3.14, 2.16, 23.71], [-1.73, 2.56, 21.74], [-3.61, 4.08, 21.7], [-5.03, 3.65, 31.69], [-5.98, 1.39, 31.87], [-4.56, 1.77, 29.74], [-6.45, 3.28, 29.79], [-5.03, 3.65, 27.78], [-5.98, 1.39, 27.78], [-4.56, 1.77, 25.74], [-6.44, 3.28, 25.75], [-5.03, 3.65, 23.72], [-5.96, 1.4, 23.72], [-4.56, 1.77, 21.71], [-6.47, 3.32, 21.73], [-5.98, 7.42, 31.69], [-6.92, 5.16, 31.87], [-5.51, 5.54, 29.74], [-7.39, 7.05, 29.79], [-5.98, 7.42, 27.78], [-6.92, 5.16, 27.78], [-5.51, 5.54, 25.76], [-7.39, 7.05, 25.77], [-6.0, 7.43, 23.76], [-6.92, 5.16, 23.74], [-5.5, 5.57, 21.77], [-7.44, 7.02, 21.69], [-7.86, 2.9, 31.69], [-8.81, 0.64, 31.87], [-7.39, 1.01, 29.74], [-9.28, 2.52, 29.79], [-7.86, 2.9, 27.78], [-8.81, 0.64, 27.78], [-7.38, 1.01, 25.74], [-9.27, 2.51, 25.77], [-7.86, 2.89, 23.76], [-8.82, 0.61, 23.75], [-7.44, 1.01, 21.85], [-9.28, 2.56, 21.76], [-8.81, 6.67, 31.69], [-9.75, 4.41, 31.87], [-8.34, 4.78, 29.74], [-10.22, 6.29, 29.79], [-8.81, 6.67, 27.78], [-9.75, 4.41, 27.78], [-8.32, 4.78, 25.76], [-10.22, 6.29, 25.77], [-8.78, 6.67, 23.79], [-9.73, 4.42, 23.79], [-8.37, 4.79, 21.8], [-10.26, 6.26, 21.78], [-10.69, 2.15, 31.69], [-13.52, 7.43, 31.87], [-10.22, 0.26, 29.74], [-12.11, 1.77, 29.79], [-10.69, 2.14, 27.78], [-13.52, 7.42, 27.78], [-10.23, 0.25, 25.74], [-12.11, 1.76, 25.77], [-10.68, 2.13, 23.78], [-13.52, 7.41, 23.73], [-10.25, 0.24, 21.71], [-12.08, 1.76, 21.74], [-11.64, 5.92, 31.69], [-12.58, 3.65, 31.87], [-11.17, 4.03, 29.74], [-13.05, 5.54, 29.79], [-11.64, 5.91, 27.78], [-12.58, 3.65, 27.78], [-11.17, 4.02, 25.77], [-13.06, 5.53, 25.77], [-11.65, 5.9, 23.78], [-12.6, 3.64, 23.79], [-11.17, 4.01, 21.94], [-13.05, 5.5, 21.71], [-13.52, 1.39, 31.69], [-16.35, 6.67, 31.87], [-14.94, 7.05, 29.74], [-14.94, 1.01, 29.79], [-13.52, 1.39, 27.78], [-16.35, 6.67, 27.78], [-14.94, 7.05, 25.76], [-14.94, 1.01, 25.76], [-13.51, 1.38, 23.75], [-16.34, 6.67, 23.75], [-14.92, 7.03, 21.74], [-14.92, 1.04, 21.78], [-14.47, 5.16, 31.69], [-15.41, 2.9, 31.87], [-14.0, 3.28, 29.74], [-15.88, 4.78, 29.79], [-14.47, 5.16, 27.78], [-15.41, 2.9, 27.78], [-14.01, 3.27, 25.75], [-15.89, 4.78, 25.76], [-14.48, 5.16, 23.75], [-15.42, 2.91, 23.73], [-13.96, 3.27, 21.84], [-15.85, 4.8, 21.61]], "largest_force_eV_per_A": 0.031}, "run_times": ["structure search with the learned potential PET-MAD and D3 (192 atoms): 241 s on 16 vCPUs (AMD EPYC).", "r²SCAN+rVV10 relaxation of a slab in our DFT code, 3 runs (72 to 192 atoms): 175 to 939 s each on 16 vCPUs (AMD EPYC, Intel Xeon).", "r²SCAN+rVV10 single point of a slab in our DFT code, 3 runs (72 to 192 atoms): 39 to 447 s each on 16 vCPUs (AMD EPYC, Intel Xeon)."]}